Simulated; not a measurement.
{"formula": "Rb2KUF6", "space_group": "P2_1/c", "property": "Bader charges", "method": {"name": "r²SCAN+U (U = 1 eV on uranium), with Bader's analysis of the density", "program": "our DFT code", "known_error": "In our tests on over 100 crystals, our DFT code's and VASP's mean charges of an element differed by 0.01 e in the median, and by about 0.3 e at most, in perchlorates, where our DFT code's match a calculation with all the electrons."}, "notes": ["A Bader charge is not an oxidation state: in a salt it's usually smaller, and in an alloy it also counts how the atoms share the space.", "Our own script averages the atoms' charges, and gives any maximum of the density on a bond between two like atoms of a non-metal or metalloid to those atoms.", "The values leave out spin–orbit coupling.", "The remaining notes are on the crystal's structure and ground state.", "The ground state's moments on uranium are the spins alone, without the orbital moments that spin–orbit coupling brings. The real moments on uranium, and their order, may be quite different, or they may vanish.", "In our tests on UO₂, CeO₂ and CeF₃, the gap in r²SCAN+U was about 1 to 3 eV too narrow (against the measured gaps in Chen and Kaltsoyannis, J. Phys. Chem. C 126, 11426, 2022; Lukens et al., Chemical Science, 2023; and Itoh et al., Journal of Luminescence, 2009).", "With spin–orbit coupling a gap in r²SCAN+U is usually too narrow, so it needn't be nearer the real one than the gap without.", "r²SCAN+U can choose the wrong magnetic order, or give one to a crystal that really has none."], "caution": "The crystal's structure or ground state is in some doubt; see the notes after the results.", "structure": {"cell": {"a": 6.609, "b": 6.832, "c": 11.34, "beta": 124.38}, "sites": [["Rb", "4e", 0.2263, 0.0528, 0.7454], ["K", "2a", 0, 0, 0], ["U", "2d", 0.5, 0, 0.5], ["F", "4e", 0.1681, 0.1896, 0.4499], ["F", "4e", 0.2463, 0.7264, 0.4328], ["F", "4e", 0.3769, 0.0513, 0.2656]], "relaxed_in": "r²SCAN+U (U = 1 eV on uranium)", "starting_structure": "a calculated one from the Alexandria database"}, "values": {"mean_charges_e": {"Rb": 0.9, "K": 0.89, "U": 2.32, "F": -0.84}, "mean_basin_volumes_Å3": {"Rb": 27.3, "K": 19.6, "U": 20.4, "F": 19.0}}, "ground_state": {"method": "r²SCAN+U", "program": "our DFT code", "energy_above_hull_meV_per_atom": 37, "magnetic_order": "ferromagnetic", "kind_of_order_is_decided_in_this_method": false}, "notes_on_the_results": {"notes": ["The remaining notes are on the crystal's structure and ground state.", "The magnetic order is undecided, since the lowest states are too close to rank with confidence.", "The gap depends on the order: in r²SCAN+U and on the same k-points, another state, with opposed spins and no net moment, has a gap that is 0.06 eV wider."]}, "run_times": {"this_property": ["Our DFT code, r²SCAN+U single point with Bader charges (20 atoms, 96 k-points, spin-polarised): 2.5 min on 16 vCPUs (Intel Xeon)."]}}